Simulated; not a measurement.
{"formula": "In3AsSe6", "space_group": "P-1", "property": "point defect", "of": {"defect": "Ge on As's site"}, "method": {"name": "r²SCAN+rVV10 supercell at one k-point, searched from several starting structures in PBEsol, corrected for its size, and set against HSE06's band edges", "program": "VASP 6.6.1, with our DFT code for the band edges and the permittivity, and pydefect 0.10.1 for the correction", "known_error": "Twenty donors' levels were 0.15 eV from measured ones on average, but the seven deeper than 0.1 eV were 0.4 off and the worst 1.4; formation energies were 0.5 eV off for Schottky and Frenkel pairs, nearly all in halides, and a like calculation of neutral oxygen vacancies was 0.8 eV off."}, "notes": ["Charges from +1 to −1 were calculated, in a supercell of 60 atoms whose images lie 12.1 Å apart. There, at one mean-value k-point, away from Γ, VASP relaxed nine defect structures with PBEsol, and then, with r²SCAN+rVV10, the best at each charge that the defect held. A relaxation stops, often at its first step in the second functional, once it is predicted to gain under 4 meV more in the first or 8 meV in the second, and that gain is counted. One that runs out of steps may have up to 50 meV left. The size correction (after Kumagai and Oba) uses a static permittivity of 13.2 to 18.9 by axis.", "Only the nearest neighbours are listed, so longer bonds may be left out."], "caution": "Some of these results are doubtful; see the notes after them.", "structure": {"cell": {"a": 4.043, "b": 11.41, "c": 12.851, "alpha": 108.5, "beta": 92.4, "gamma": 102.27}, "sites": [["In", "2i", 0.0411, 0.1721, 0.1185], ["In", "2i", 0.2369, 0.6769, 0.2775], ["In", "2i", 0.347, 0.6409, 0.6429], ["As", "2i", 0.1261, 0.0899, 0.7663], ["Se", "2i", 0.0459, 0.192, 0.3383], ["Se", "2i", 0.2651, 0.5461, 0.4054], ["Se", "2i", 0.2572, 0.9506, 0.0939], ["Se", "2i", 0.2898, 0.3358, 0.8579], ["Se", "2i", 0.2704, 0.9144, 0.3806], ["Se", "2i", 0.3694, 0.6657, 0.8599]], "relaxed_in": "r²SCAN+rVV10", "starting_structure": "a calculated one from the Alexandria database"}, "values": {"host_band_gap_eV": 1.41, "stable_charges": [1, -1], "further_charges_may_be_stable": true, "transition_levels": [{"charges": "+1/-1", "above_valence_band_eV": 0.63, "below_conduction_band_eV": 0.78}], "formation_energy_with_fermi_level_at_valence_band_top_eV": {"+1": 0.11, "0": 0.76, "-1": 1.37}, "formation_energy_with_fermi_level_in_mid_gap_eV": 0.66, "growth_for_these_energies": {"favours_the_defect": "most", "chemical_potentials_from_elements_at_0_K_eV": {"Ge": -0.56, "As": 0.0}, "in_equilibrium_with": ["the phases into which the crystal would decompose, in its place", "solid As₂Se₃ from the Materials Project", "solid In₂Se₃ (structure by analogy)", "solid InGeSe₃ from OQMD"]}, "capture_of_a_carrier": {"charge_before": 0, "captures": "electron", "zero_phonon_line_eV": 0.8, "relaxation_energy_eV": 0.38, "mean_phonon_energy_meV": 17, "huang_rhys_factor": 22.6, "classical_barrier_to_nonradiative_capture_eV": 0.12, "emission_peak_if_radiative_eV": 0.42, "emission_width_at_300_K_eV": 0.33}}, "ground_state": {"method": "r²SCAN+rVV10", "program": "our DFT code", "energy_above_hull_meV_per_atom": 35, "magnetic_order": "none"}, "notes_on_the_results": {"notes": ["Aligned by the mean electrostatic potential, HSE06's valence-band top lies 0.20 eV below r²SCAN+rVV10's, and its conduction-band bottom 0.18 eV above r²SCAN+rVV10's, whose gap is 1.04 eV with the supercell's settings. Unless it is said below, a deep level stays put while those edges move, so its depth changes by that edge's shift.", "The level (+1/−1) takes more than one electron at once, but there the charge 0 lies 0.02 eV higher, so near that a negative U isn't shown.", "At a charge of −1, it has 4 Se at 2.53 to 2.97 Å, where As had 4 Se at 2.41 to 2.98 Å. At a charge of +1, it has 4 Se at 2.34 to 2.45 Å, where As had 3 Se at 2.41 to 2.60 Å, and lies 0.4 Å off the site, and one Se atom has moved 1.0 Å towards the defect's site.", "These energies put the crystal 35 meV per atom above its competing phases of other formulas, so it is taken as level with them, which narrows the chemical potentials' range or fixes them.", "At a charge of 0 the defect can capture an electron from the conduction-band bottom, which frees 0.80 eV. The atoms then move, by 6.4 amu^½ Å in mass-weighted distance, and give 0.38 eV to phonons, so the emission peaks at 0.42 eV. Of that relaxation, 0.09 eV is the correction for the cell's size, mostly for the ions' polarisation beyond it. The motion and its forces are only those within the cell. By the forces that set off that motion, the phonons' mean energy is 17 meV, and so the Huang–Rhys factor is 23. That makes the band 0.19 eV wide at half its height in the cold, and 0.33 eV at 300 K. The two states' parabolas cross 0.12 eV up, which is the classical barrier to capture without light. Any error in HSE06's gap passes into these energies. This capture is at the level (0/−1), 0.61 eV above the valence-band top and 0.80 eV below the conduction-band bottom. That isn't among the levels above, since the state at a charge of 0 misses being stable by 0.02 eV where it comes nearest. In that state, with one unpaired electron and 54% of the atoms' spin on one Ge and two Se, it has 4 Se at 2.43 to 2.88 Å, where As had 3 Se at 2.41 to 2.60 Å. Stiff modes rule the phonons' mean energy, so the Huang–Rhys factor is a lower bound. In our tests in GaN, this method's emission peaks were 0.15 to 0.9 eV too low.", "With the Fermi level less than 0.04 eV below the conduction-band bottom its energy is below zero, so it would form until it had pushed the Fermi level back.", "The remaining notes are on the crystal's structure and ground state.", "The crystal's relaxation moved far from the starting structure.", "The crystal's strongest bonds, judged by their lengths, formed layers before its relaxation, and now form a three-dimensional network.", "At its size, the gap in r²SCAN+rVV10 is typically 20 to 40% too narrow, by our tests, and can be under half the real one."]}, "run_times": {"this_property": ["Our DFT code, r²SCAN single point, 2 runs (20 atoms): 23 s (20 k-points) and 40 s (90 k-points) on 4 vCPUs.", "Our DFT code, r²SCAN single point with band energies, 3 runs (20 atoms, 20 k-points): from 16 s (bands at 30 k-points) to 25 s (bands at 75 k-points) on 16 vCPUs, summing to 66 s.", "Our DFT code, r²SCAN single point with band energies, 2 runs (20 atoms): 33 s (48 k-points, bands at 4 k-points) and 1.9 min (20 k-points, bands at 61 k-points) on 4 vCPUs.", "Our DFT code, HSE06 single point with band energies (20 atoms, 24 k-points, bands at 6 k-points): 3.7 min on 32 vCPUs (AMD EPYC).", "Our DFT code, r²SCAN DFPT Γ-point phonons, permittivity and Born charges with their ground state (20 atoms, 32 k-points, further k-points of its own for the field's response): 5.3 min on 16 vCPUs (Intel Xeon).", "pydefect, finite-size charge corrections, 10 runs: 2 to 3 s each on 4 vCPUs (AMD EPYC), summing to 22 s.", "Its runs, timed or not, include those on the perfect crystal, and any on an element, but not those behind its hull of competing phases."]}}